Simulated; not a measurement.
{"formula": "AcIO5", "space_group": "C2/c", "property": "refractive index and optical absorption", "method": {"name": "r²SCAN by independent particles, moved to HSE06's gap, without excitons, local fields, phonons or spin–orbit coupling", "program": "dft", "known_error": "In our tests on 54 crystals with direct gaps over 1.2 eV, it missed the refractive index measured below the gap by 3% on average, while Abbe numbers were about a quarter too high, and absorption near the edge was often only half the measured."}, "notes": ["If p, d or f levels of I form a band edge, spin–orbit coupling mixes them, which can brighten a weak or forbidden transition, though not one that parity forbids, and can shrink the spread between polarisations.", "The onsets share the error of HSE06's gap. In our tests on 150 semiconductors to which it gave 1 to 4 eV, HSE06 missed the measured gap by 0.3 eV on average, and was up to about 1 eV too narrow in ionic ones.", "The remaining notes are on the crystal's structure and ground state.", "The gap in r²SCAN is typically 20 to 30% too narrow, by our tests."], "structure": {"cell": {"a": 9.34, "b": 6.847, "c": 7.834, "beta": 114.96}, "sites": [["Ac", "4e", 0, 0.4607, 0.25], ["I", "4a", 0, 0, 0], ["O", "4e", 0, 0.0704, 0.25], ["O", "8f", 0.0087, 0.2701, 0.9713], ["O", "8f", 0.214, 0.012, 0.6094]], "relaxed_in": "r²SCAN", "starting_structure": "a calculated one from the Alexandria database"}, "values": {"refractive_index_at_long_wavelengths": 1.89, "electronic_permittivity": 3.56, "refractive_index_at_589_nm": 1.93, "refractive_index_at_589_nm_by_polarisation": {"along b": 1.9, "at 4° from c": 1.94, "nearly perpendicular to the bc plane": 1.94}, "birefringence_at_long_wavelengths": 0.035, "birefringence_at_589_nm": 0.043, "abbe_number": 30, "onset_of_direct_absorption_at_1_per_μm_eV": 3.97, "onset_above_band_gap_eV": 0.83, "onset_of_direct_absorption_at_10_per_μm_eV": 4.62, "direct_absorption_at_589_nm_per_μm": 0, "efficiency_of_an_ideal_solar_cell_0.5_μm_thick_by_direct_absorption_percent": 0.2}, "ground_state": {"method": "r²SCAN", "program": "dft", "energy_above_hull_meV_per_atom": 48, "magnetic_order": "none"}, "notes_on_the_results": {"notes": ["Every transition is moved up by 1.13 eV, which makes the least direct gap 3.26 eV, as in HSE06. The band gap in HSE06 is 3.15 eV, and without phonons nothing is absorbed between the two.", "The transition across r²SCAN's least direct gap, at Γ, is forbidden or nearly so: its Kane energy 2|p|²/m is under 0.01 eV. The first transition at that point whose mean Kane energy is 1 eV or more lies 1.28 eV higher.", "Direct absorption that is under 1 per μm, but can still matter in a thick piece, begins at the least direct gap of 3.26 eV.", "Some polarisation reaches 1 per μm at 3.86 eV, and at 4.33 eV all of them do, a spread of 0.47 eV. The first polarisation lies nearly perpendicular to the bc plane and the last along b, 90° apart.", "Up to 10 eV, the mean ε₂, smoothed by 0.1 eV, has peaks of 2.3 at 5.2 eV and 4.9 at 9.2 eV.", "Sunlight (AM1.5G) offers 1.2 mA/cm² above the band gap of 3.15 eV, of which a film 500 nm thick on a mirror, with no reflection at its front, absorbs 0.1 by direct transitions. With only the radiative loss of a perfect absorber with that gap, a film's efficiency would be 0.2%."]}, "run_times": {"this_property": ["HSE06 single point with band energies (14 atoms, 45 k-points, bands at 5 k-points): 20 s on 16 vCPUs (AMD EPYC).", "r²SCAN single point with independent-particle optics, 2 runs (14 atoms, 75 k-points): 41 s (1 k-point for the optics, 46 empty bands) and 11 min (71 empty bands, k·p interpolation between the k-points) on 4 vCPUs (Intel Xeon).", "Together these used 50 vCPU-minutes."]}}